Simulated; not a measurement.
{"material": "amorphous SiO₂/largely crystalline HfO₂ with an oxide layer of Mo, at 3.6×10¹⁴ cations/cm²", "family": "thinner and thicker dipole layers between amorphous silica and largely crystalline hafnia", "design": {"dopant": "Mo", "codopant": null, "share": 50, "cations": 4}, "added_cations_1e14_per_cm2": {"Mo": 3.63}, "method": "Learned potentials made this structure. NEP89 quenched the two films, and PET-MAD relaxed them, and then, with every mass set to 25 u, melted the middle of the stack at 5000 K, held it at 3200 K for 4.5 ps, cooled it to 1400 K in 9 ps and then to 100 K, and relaxed it. r²SCAN at 500 eV (PAW, Γ point, dipole correction) then relaxed it for up to 12 steps, towards 0.12 eV/Å. Atoms tagged 0 stayed where the potentials put them, and those tagged 2 moved as one body. The undoped stacks' and crystalline oxides' values were calculated beforehand in the DFT code, with the same PAW files. A threshold shift is the vacuum step of a blank, which is the same stack with a layer of HfO₂, less this stack's. The blank's layer has as many cations as this one. What HSE06 adds to the blank is taken from a blank with eight. No cell was tested for whether bonds still join the silica to the hafnia.", "check_against_measurements": "At this dose the method failed its check. With La, Al and Y, mean shifts from the blank were 0.165 V off, where predicting no shift gives 0.166, though the three came out in the measured order. From the stack with no layer, which wasn't the check's zero, they were 0.05 V off. The measured values were interpolated or scaled from other doses, and the other elements and quantities are unchecked at this one. No measured shift was compared for Mo.", "limits": "There is no silicon channel, gate metal or fixed charge, and the layer was put at the interface by hand. The potentials have no explicit long-range electrostatics. PET-MAD's energies favour large dipoles more than r²SCAN's do, so it probably exaggerates differences between layers. The slab's free faces can set its gap. The melt's height is fixed by an assumed volume for each oxide, which the added thickness mostly repeats.", "note": "This is one small glass. Its step scatters from glass to glass by 0.6 to 1.2 V, depending on the layer, so only the mean of many is a prediction. A state's shares are as the DFT code divides it among the atoms, and another division would give other shares.", "zero_of_the_shifts": "The blank only adds HfO₂ to HfO₂, which should shift nothing, yet its vacuum step lies 0.21 ± 0.05 V from that of the stack with no layer, for an unknown cause. So the zero of these shifts is unsure by about that much, and those from the blank were mostly more negative than the measured ones. This layer's mean shift is negative from the blank and positive from the stack with no layer, so the calculation doesn't show which way it moves a threshold.", "r2SCAN": {"vacuum_step_hafnia_less_silica_eV": -0.58, "slab_gap_eV": 1.135, "highest_filled_state_shares": {"Si": 0.0, "O": 0.93, "Hf": 0.07, "Mo": 0.0}, "lowest_empty_state_shares": {"Si": 0.02, "O": 0.37, "Hf": 0.0, "Mo": 0.6}, "threshold_shift_V": -1.164, "largest_force_left_eV_per_angstrom": 0.089, "dopants": {"Mo": {"effective_coordination_number": 4.2, "oxygen_bond_angstrom": 1.796, "share_of_its_oxygens_on_Si": 0.41, "share_of_its_oxygens_on_Hf": 0.29}}, "Si_O_Si_bridges": 41, "oxygens_on_one_Si": 14, "O_O_bonds": 0}, "structure_from_the_learned_potentials": {"cell_angstrom": [10.5, 10.5, 29.0], "elements": "Si O O O O O O Si O Si O O Si O Si Si O O O O O O O Si O Si Si Si O Si O O Si O Si O O O Si Si O O O O O O Si Si O O O O O O Si Si O O O O O Si Si O O O O Si O Si O Si O Hf Hf O Hf Hf Hf O O Hf Hf O O Hf Hf O Hf O O O O O O O Hf O Hf Hf O O O Hf O O O O O O Hf O O Hf O O O Hf O O O Hf O O O Hf O Hf O O O O O O O Hf Hf O Hf Hf O O O O O O O O O O Mo O Mo O O O O Mo O Mo", "tags": "0001010101010001011001101010100111000001011010011110001100101100101111101222212122212212112121222111122122112211111112222221122111212121122121111111111111111111", "positions_angstrom": [[4.192, 7.309, 6.37], [10.113, 2.678, 7.046], [5.676, 0.878, 5.248], [7.252, 4.437, 14.173], [7.445, 2.252, 6.753], [4.307, 4.636, 11.952], [2.158, 2.069, 6.524], [1.992, 1.27, 15.382], [2.629, 6.923, 6.142], [4.518, 2.999, 15.701], [1.363, 6.406, 8.47], [3.836, 7.285, 11.9], [7.486, 5.762, 8.704], [6.693, 7.176, 8.591], [5.198, 10.013, 6.067], [9.139, 0.272, 9.684], [8.448, 8.192, 6.503], [7.775, 5.346, 10.23], [3.981, 9.188, 13.572], [10.499, 6.681, 6.103], [5.989, 3.708, 5.38], [1.895, 1.994, 11.165], [2.181, 5.625, 10.779], [3.377, 1.341, 7.32], [7.887, 10.072, 13.753], [1.363, 6.176, 6.843], [7.547, 0.361, 12.397], [5.959, 2.256, 6.13], [6.34, 7.766, 12.823], [1.162, 3.162, 7.206], [6.44, 9.789, 7.088], [5.456, 2.166, 16.69], [0.858, 5.83, 9.898], [8.656, 0.155, 11.23], [8.837, 1.728, 7.35], [5.156, 6.067, 6.01], [8.263, 9.516, 8.906], [6.666, 4.734, 7.75], [5.213, 7.354, 9.208], [3.687, 4.303, 13.396], [4.788, 8.552, 5.464], [10.274, 2.661, 12.523], [4.706, 5.962, 9.835], [4.737, 2.256, 7.23], [1.534, 1.25, 13.811], [1.644, 3.34, 8.762], [6.424, 5.077, 6.156], [4.156, 9.55, 15.172], [5.594, 10.273, 15.154], [0.606, 7.635, 16.478], [0.207, 5.738, 14.361], [8.926, 6.031, 8.021], [8.643, 1.626, 8.958], [3.774, 10.405, 6.736], [1.392, 2.373, 12.65], [9.255, 5.408, 10.891], [4.245, 7.67, 7.967], [7.83, 5.786, 5.655], [5.244, 8.576, 10.272], [1.404, 4.589, 6.519], [3.52, 5.647, 14.248], [7.243, 10.234, 15.263], [8.938, 6.659, 6.51], [8.978, 0.225, 6.738], [7.644, 2.006, 12.756], [2.813, 1.052, 8.817], [10.193, 6.756, 10.685], [1.572, 1.77, 9.594], [0.292, 0.662, 9.59], [3.727, 5.875, 11.109], [3.013, 2.476, 15.713], [8.029, 9.513, 7.296], [6.188, 7.406, 18.406], [9.525, 1.532, 23.326], [4.277, 9.366, 22.224], [0.778, 7.927, 23.749], [6.026, 1.53, 23.326], [0.662, 2.92, 17.945], [9.525, 6.782, 23.324], [2.422, 9.205, 18.281], [2.527, 8.249, 21.932], [7.775, 9.368, 22.228], [2.526, 6.778, 23.322], [4.246, 4.403, 20.084], [0.772, 5.486, 23.691], [0.776, 4.115, 22.223], [9.483, 5.474, 19.596], [7.771, 5.488, 23.698], [2.466, 0.152, 19.667], [0.664, 9.57, 20.151], [7.777, 2.681, 23.752], [2.512, 3.661, 18.343], [6.026, 3.001, 21.936], [4.056, 8.248, 16.18], [7.777, 7.93, 23.752], [4.275, 7.927, 23.75], [7.774, 4.118, 22.226], [9.287, 2.343, 18.465], [7.672, 8.73, 18.15], [5.952, 0.462, 19.611], [7.717, 9.585, 20.15], [2.526, 2.998, 21.931], [4.274, 2.678, 23.75], [4.459, 8.318, 18.379], [7.771, 0.239, 23.7], [9.514, 0.279, 21.741], [3.986, 1.426, 19.249], [0.972, 6.718, 19.58], [0.778, 2.677, 23.75], [2.521, 0.274, 21.74], [2.42, 5.303, 19.611], [0.82, 1.609, 16.428], [10.16, 4.766, 17.506], [4.549, 3.222, 18.546], [5.626, 9.87, 17.973], [8.684, 6.384, 15.828], [7.683, 0.514, 18.414], [0.776, 9.365, 22.224], [9.524, 8.253, 21.936], [6.021, 0.278, 21.74], [0.772, 0.236, 23.693], [4.276, 4.116, 22.223], [2.522, 5.524, 21.739], [6.316, 2.421, 19.115], [1.909, 5.302, 16.318], [6.026, 6.779, 23.325], [6.02, 5.527, 21.738], [3.749, 6.178, 16.125], [0.954, 1.423, 19.298], [9.713, 9.72, 18.066], [4.276, 0.236, 23.696], [7.682, 9.011, 16.186], [6.027, 8.252, 21.937], [4.296, 9.468, 20.118], [9.513, 5.528, 21.739], [7.527, 2.227, 17.392], [9.51, 0.51, 19.534], [9.525, 3.003, 21.936], [2.526, 1.529, 23.323], [0.553, 8.302, 18.465], [4.275, 5.485, 23.695], [3.438, 6.482, 18.21], [7.998, 4.435, 20.096], [0.653, 4.216, 20.017], [7.766, 1.183, 15.753], [6.043, 10.371, 11.99], [9.088, 7.278, 18.678], [7.297, 4.301, 17.042], [2.868, 10.427, 15.6], [9.398, 3.276, 14.926], [0.257, 5.938, 16.033], [10.36, 4.502, 10.082], [5.108, 8.677, 12.168], [4.778, 3.321, 14.142], [4.518, 4.359, 16.656], [5.825, 6.435, 15.639], [8.991, 4.931, 12.415], [7.242, 5.421, 15.675], [2.225, 3.639, 13.176], [8.767, 3.344, 13.361]]}, "structure_after_r2SCAN": {"cell_angstrom": [10.5, 10.5, 29.0], "elements": "Si O O O O O O Si O Si O O Si O Si Si O O O O O O O Si O Si Si Si O Si O O Si O Si O O O Si Si O O O O O O Si Si O O O O O O Si Si O O O O O Si Si O O O O Si O Si O Si O Hf Hf O Hf Hf Hf O O Hf Hf O O Hf Hf O Hf O O O O O O O Hf O Hf Hf O O O Hf O O O O O O Hf O O Hf O O O Hf O O O Hf O O O Hf O Hf O O O O O O O Hf Hf O Hf Hf O O O O O O O O O O Mo O Mo O O O O Mo O Mo", "tags": "0001010101010001011001101010100111000001011010011110001100101100101111101222212122212212112121222111122122112211111112222221122111212121122121111111111111111111", "positions_angstrom": [[4.192, 7.309, 6.37], [10.113, 2.678, 7.046], [5.676, 0.878, 5.248], [7.425, 4.403, 14.215], [7.445, 2.252, 6.753], [4.375, 4.632, 11.984], [2.158, 2.069, 6.524], [2.116, 1.231, 15.424], [2.629, 6.923, 6.142], [4.628, 2.961, 15.757], [1.363, 6.406, 8.47], [3.868, 7.253, 11.929], [7.486, 5.762, 8.704], [6.693, 7.176, 8.591], [5.198, 10.013, 6.067], [9.149, 0.271, 9.692], [8.448, 8.192, 6.503], [7.795, 5.349, 10.228], [4.116, 9.086, 13.654], [10.499, 6.681, 6.103], [5.989, 3.708, 5.38], [1.966, 1.946, 11.173], [2.214, 5.596, 10.776], [3.377, 1.341, 7.32], [8.021, 10.005, 13.82], [1.363, 6.176, 6.843], [7.64, 0.286, 12.467], [5.959, 2.256, 6.13], [6.434, 7.663, 12.76], [1.162, 3.162, 7.206], [6.44, 9.789, 7.088], [5.543, 2.094, 16.736], [0.884, 5.819, 9.908], [8.704, 0.11, 11.244], [8.837, 1.728, 7.35], [5.156, 6.067, 6.01], [8.263, 9.516, 8.906], [6.666, 4.734, 7.75], [5.213, 7.354, 9.208], [3.803, 4.277, 13.446], [4.788, 8.552, 5.464], [10.398, 2.654, 12.517], [4.712, 5.96, 9.837], [4.737, 2.256, 7.23], [1.633, 1.219, 13.852], [1.644, 3.34, 8.762], [6.424, 5.077, 6.156], [4.289, 9.486, 15.243], [5.732, 10.192, 15.218], [0.662, 7.563, 16.575], [0.272, 5.617, 14.461], [8.926, 6.031, 8.021], [8.643, 1.626, 8.958], [3.774, 10.405, 6.736], [1.504, 2.334, 12.679], [9.278, 5.388, 10.894], [4.245, 7.67, 7.967], [7.83, 5.786, 5.655], [5.25, 8.566, 10.282], [1.404, 4.589, 6.519], [3.631, 5.6, 14.328], [7.376, 10.155, 15.339], [8.938, 6.659, 6.51], [8.978, 0.225, 6.738], [7.755, 1.929, 12.817], [2.813, 1.052, 8.817], [10.221, 6.737, 10.701], [1.584, 1.772, 9.608], [0.298, 0.676, 9.589], [3.758, 5.851, 11.134], [3.113, 2.465, 15.726], [8.029, 9.513, 7.296], [6.228, 7.324, 18.494], [9.553, 1.458, 23.431], [4.305, 9.292, 22.33], [0.806, 7.853, 23.854], [6.054, 1.457, 23.432], [0.735, 2.819, 18.041], [9.553, 6.708, 23.43], [2.463, 9.139, 18.374], [2.555, 8.175, 22.038], [7.803, 9.295, 22.333], [2.555, 6.704, 23.427], [4.26, 4.294, 20.186], [0.801, 5.412, 23.797], [0.804, 4.041, 22.328], [9.52, 5.388, 19.703], [7.799, 5.414, 23.804], [2.509, 0.066, 19.774], [0.702, 9.492, 20.252], [7.805, 2.607, 23.857], [2.559, 3.613, 18.394], [6.054, 2.927, 22.042], [4.152, 8.198, 16.261], [7.805, 7.856, 23.858], [4.304, 7.853, 23.856], [7.803, 4.044, 22.331], [9.356, 2.249, 18.536], [7.716, 8.651, 18.255], [5.993, 0.39, 19.718], [7.749, 9.497, 20.247], [2.554, 2.925, 22.036], [4.302, 2.604, 23.856], [4.505, 8.254, 18.479], [7.799, 0.165, 23.806], [9.542, 0.205, 21.846], [4.015, 1.343, 19.32], [1.025, 6.646, 19.679], [0.807, 2.603, 23.855], [2.55, 0.2, 21.845], [2.459, 5.227, 19.702], [0.968, 1.53, 16.51], [10.256, 4.67, 17.558], [4.582, 3.144, 18.638], [5.681, 9.798, 18.074], [8.783, 6.336, 15.917], [7.727, 0.447, 18.532], [0.805, 9.291, 22.329], [9.553, 8.179, 22.042], [6.049, 0.204, 21.846], [0.801, 0.162, 23.799], [4.304, 4.042, 22.329], [2.551, 5.45, 21.844], [6.341, 2.341, 19.193], [2.026, 5.264, 16.383], [6.054, 6.705, 23.43], [6.048, 5.454, 21.844], [3.869, 6.12, 16.213], [1.012, 1.35, 19.404], [9.759, 9.643, 18.182], [4.305, 0.162, 23.801], [7.778, 8.935, 16.283], [6.055, 8.178, 22.042], [4.335, 9.392, 20.218], [9.542, 5.454, 21.845], [7.586, 2.144, 17.494], [9.557, 0.43, 19.642], [9.554, 2.929, 22.042], [2.554, 1.455, 23.429], [0.6, 8.218, 18.558], [4.304, 5.411, 23.8], [3.502, 6.411, 18.298], [8.045, 4.343, 20.18], [0.698, 4.135, 20.1], [7.882, 1.094, 15.866], [6.134, 10.305, 12.072], [9.135, 7.192, 18.769], [7.415, 4.213, 17.078], [3.025, 10.41, 15.638], [9.512, 3.105, 14.936], [0.364, 5.854, 16.132], [10.375, 4.495, 10.055], [5.187, 8.608, 12.193], [4.909, 3.31, 14.198], [4.621, 4.301, 16.739], [5.939, 6.368, 15.703], [9.056, 4.871, 12.402], [7.362, 5.36, 15.734], [2.355, 3.589, 13.194], [8.882, 3.276, 13.384]]}, "run_times": ["melt and quench of 2 cells with the learned potential PET-MAD, 64 runs (160 atoms): 2,015 to 5,347 s each on 4 vCPUs (AMD EPYC, Intel Xeon).", "r²SCAN relaxation, 128 runs (160 atoms): 120 to 696 s each on 16 vCPUs (AMD EPYC, Intel Xeon).", "HSE06 single point, 4 runs (160 atoms): 704 to 788 s each on 16 vCPUs (AMD EPYC, Intel Xeon)."]}